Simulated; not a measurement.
{"formula": "Pd6Te", "space_group": "R-3m", "property": "relaxed structure and formation energy", "method": {"name": "r²SCAN", "program": "dft", "known_error": "On alloys and other crystals with few anions or none in our tests, it missed measured formation enthalpies by 0.05 eV per atom and volumes by 1.5% on average. Its competing phases and elements may have used one too. Put on one zero, their energies agreed within 0.13 meV per atom in nine of ten, but about one magnetic run in fifty ended in another state."}, "notes": ["A learned potential took the relaxation's first steps, and DFT finished it. No distortion of lower symmetry was looked for, except any that an order of spins or orbitals brings, so the crystal may be unstable against one.", "The values with spin–orbit coupling rest on a further run, with no atom moved. All the others leave it out.", "The hull is built from a list of measured and predicted phases of these elements, in the same method. Most of those were relaxed by a learned potential and then loosely by DFT, which in a few left the potential's cell as it was.", "In our tests the cohesive energies of 22 transition metals missed by 0.4 eV per atom on average, and a compound carries its elements' errors in proportion.", "The states at the Fermi level are averaged over about 0.1 eV.", "A label such as Pd1 counts that element's sites, in the structure's order.", "The formation energy is relative to fcc Pd (ferromagnetic in r²SCAN, unlike the real metal; the moments lower it by about 10 meV per atom) and trigonal Te.", "Our list of phases has no other structure of this formula, so none was compared."], "caution": "Some of these results are doubtful; see the notes after them.", "values": {"formation_energy_eV_per_atom": -0.135, "energy_above_hull_meV_per_atom": 43, "cohesive_energy_eV_per_atom": 3.97, "band_gap_eV": 0.0, "states_at_fermi_level_per_eV_per_atom": 0.67, "unenhanced_sommerfeld_coefficient_mJ_per_K2_per_mol_of_atoms": 1.59, "density_g_per_cm3": 11.43, "volume_Å3_per_atom": 15.9, "magnetic_order": "none", "formation_energy_with_spin_orbit_eV_per_atom": -0.128, "band_gap_with_spin_orbit_eV": 0.0, "states_at_fermi_level_with_spin_orbit_per_eV_per_atom": 0.68, "dimensions_of_bonding": 3, "is_polar": false, "nearest_neighbours_Å": {"Pd–Pd": 2.58, "Pd–Te": 2.69}, "neighbours": {"Pd1": "1 Te at 2.69 Å and 13 Pd at 2.71 to 3.16 Å", "Pd2": "3 Te at 2.73 Å and 11 Pd at 2.78 to 3.16 Å", "Pd3": "11 Pd (8 at 2.58 to 2.79 and 3 at 3.15 Å)", "Te": "8 Pd (2 at 2.69 and 6 at 2.73 Å) [TePd₈ cube]"}, "lowest_mixture_of_other_formulas": [{"formula": "Pd5Te", "space_group": "C2/m", "share_of_atoms": 0.857, "formation_energy_eV_per_atom": -0.208, "structure_is_by_analogy": true}, {"formula": "Pd", "share_of_atoms": 0.143}], "energy_above_that_mixture_meV_per_atom": 43}, "structure": {"cell": {"a": 4.487, "c": 19.151}, "sites": [["Pd", "6c", 0, 0, 0.1403], ["Pd", "6c", 0, 0, 0.2876], ["Pd", "6c", 0, 0, 0.4327], ["Te", "3a", 0, 0, 0]], "relaxed_in": "r²SCAN", "before_relaxation": {"source": "a calculated one from the Alexandria database", "space_group": "R-3m", "cell": {"a": 4.524, "c": 19.358}, "sites": [["Pd", "6c", 0, 0, 0.1404], ["Pd", "6c", 0, 0, 0.2877], ["Pd", "6c", 0, 0, 0.4326], ["Te", "3a", 0, 0, 0]]}}, "notes_on_the_results": {"notes": ["In a separate calculation of its elastic constants at 0 K, a strain lowered the structure's energy, so it came out mechanically unstable. These values are for it undistorted.", "The relaxed crystal is itself among the listed phases, one from Alexandria.", "No lower state came from starting with parallel or opposed spins."]}, "run_times": {"relaxation_and_ground_state": ["The learned potential PET-MAD, first guess at the structure, which DFT may not use (7 atoms): 12 s on 4 vCPUs (Intel Xeon).", "r²SCAN single point, 12 runs: from 6 s (7 atoms, 320 k-points, spin-polarised, light settings) to 20 s (14 atoms, 169 k-points, spin-polarised, light settings) on 4 vCPUs (AMD EPYC), summing to 2.2 min.", "r²SCAN relaxation (7 atoms, 338 k-points, 5 steps): 10 s on 4 vCPUs (AMD EPYC).", "r²SCAN relaxation (7 atoms, 864 k-points, 4 steps): 8 s on 16 vCPUs (AMD EPYC).", "r²SCAN single point with band energies (7 atoms, 392 k-points, bands at 213 k-points): 19 s on 4 vCPUs (AMD EPYC).", "r²SCAN single point with density of states (7 atoms, 196 k-points, 1,568-point k-mesh for the density of states): 14 s on 4 vCPUs (AMD EPYC).", "r²SCAN+SOC single point with density of states (7 atoms, 196 k-points, 1,568-point k-mesh for the density of states): 15 s on 16 vCPUs (AMD EPYC).", "Together these used 19 vCPU-minutes."]}}